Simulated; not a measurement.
{"formula": "LaInS3", "space_group": "P2_1/m", "property": "electric field gradients and quadrupole couplings", "method": {"name": "r²SCAN", "program": "dft", "known_error": "In our tests on 74 crystals, 83 quadrupole couplings of various elements lay typically 10% from the measured ones, and within 25% four times in five, though small ones can be far off."}, "notes": ["The gradients are for atoms at rest. Vzz is the tensor's principal value of largest size. A coupling is the size of eQVzz/h, for the isotope's tabulated quadrupole moment Q (Stone, IAEA, INDC(NDS)-0833, 2021). A site's number counts its element's sites in the structure's order.", "Spin–orbit coupling is left out, which can move the gradients at and beside In. In our tests it moved some heavy elements' by next to nothing, and Bi's in Bi₂Se₃ by over half.", "The remaining notes are on the crystal's structure and ground state.", "The gap in r²SCAN is typically 20 to 30% too narrow, by our tests."], "caution": "Some of these results are doubtful; see the notes after them.", "values": {"sites": {"La": {"Vzz_1e21_V_per_m2": 9.96, "asymmetry": 0.81, "isotope": "139La", "quadrupole_coupling_size_MHz": 49.6, "highest_NQR_line_MHz": 9.88}, "In": {"Vzz_1e21_V_per_m2": -9.72, "asymmetry": 0.24, "Vzz_axis": "towards a neighbouring S", "isotope": "115In", "quadrupole_coupling_size_MHz": 181, "highest_NQR_line_MHz": 30.1}, "S1": {"Vzz_1e21_V_per_m2": -4.94, "asymmetry": 0.72, "isotope": "33S", "quadrupole_coupling_size_MHz": 8.28, "highest_NQR_line_MHz": 4.48}, "S2": {"Vzz_1e21_V_per_m2": -2.37, "asymmetry": 0.77, "isotope": "33S", "quadrupole_coupling_size_MHz": 3.97, "highest_NQR_line_MHz": 2.17}, "S3": {"Vzz_1e21_V_per_m2": 8.4, "asymmetry": 0.29, "isotope": "33S", "quadrupole_coupling_size_MHz": 14.1, "highest_NQR_line_MHz": 7.14}}}, "structure": {"cell": {"a": 7.648, "b": 4.003, "c": 7.898, "beta": 97.38}, "sites": [["La", "2e", 0.1285, 0.25, 0.2785], ["In", "2e", 0.6527, 0.25, 0.1601], ["S", "2e", 0.1227, 0.25, 0.8929], ["S", "2e", 0.5843, 0.25, 0.8311], ["S", "2e", 0.7988, 0.25, 0.4629]], "relaxed_in": "r²SCAN", "starting_structure": "a calculated one from the Alexandria database"}, "ground_state": {"method": "r²SCAN", "program": "dft", "energy_above_hull_meV_per_atom": 45, "magnetic_order": "none"}, "notes_on_the_results": {"notes": ["By Löwdin's projections, In's p orbital along the axis of Vzz holds 0.54 electrons, and the two across it 0.51 each on average. These counts move charge from anions to cations, so they compare only between sites with like neighbours, and to about 0.03 electron. In our tests an imbalance of under 0.2 electron followed the gradient poorly.", "Where the asymmetry is near 1, Vzz's sign and axis say little.", "The remaining notes are on the crystal's structure and ground state.", "Another structure of this formula, one from OQMD in space group Pnma, lies 25 meV per atom below the crystal."]}, "run_times": {"this_property": ["r²SCAN single point with electric field gradients (10 atoms, 168 k-points): 19 s on 4 vCPUs (AMD EPYC).", "r²SCAN single point (10 atoms, 168 k-points): 28 s on 4 vCPUs (AMD EPYC).", "Together these used 3.1 vCPU-minutes."]}}